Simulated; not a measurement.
{"material": "amorphous Ta₀.₇Ti₀.₃O₂.₃₅ on GaN", "family": "amorphous insulators on GaN and silicon carbide", "design": {"channel": "GaN", "host": "Ta", "guest": "Ti", "share": 0.3, "nitrogen": 0}, "what": "one periodic stack of amorphous Ta₀.₇Ti₀.₃O₂.₃₅ and GaN(0001), with two interfaces", "formula": "Ga120Ta22Ti9H18N120O82", "method": "Quenched from the melt with the learned potential PET-MAD, and partly relaxed in r²SCAN with the channel's inner planes held. The barriers use this stack's line-up, HSE06 edges for the channel, and dielectric-dependent PBE0 edges for the vibrating glass. The channel is two mirrored halves, whose backs are capped with hydrogen and face each other across a gap.", "check_against_measurements": {"summary": "Barriers for holes were compared with 18 photoemission values from three groups, mostly of simple oxides on GaN. A change of insulator within one group's values was 0.63 eV off, against 1.03 eV for predicting no change, but among the metal oxides alone it was hardly better than predicting no change. Barriers for electrons failed the same check (1.6 eV off, no better than no change), and oxynitrides, the interface's own dipole and the other properties are unchecked.", "properties": {"barrier for holes": {"bar": "missed, with an error in a change of 0.63 eV, where 0.5 was allowed and predicting no change gives 1.03", "least_change_taken_as_resolved": "0.65 eV"}}, "failed": {"barrier for electrons": "an error in a change of 1.63 eV, against a bar of 0.50 and 1.60 for predicting no change"}}, "known_limit": "Against 12 measured cases on GaN and SiC, ten of this method's conduction edges were within about 0.8 eV, as often high as low. MgO's was about 3 eV too low, and that of an oxide of Al and Ti 1.5 eV too high. So a change in the barrier for electrons between insulators was no better than predicting none.", "caveats": ["By our own rule, a cell is partly crystallised if its cations' strongest Bragg peak is over half a perfect crystal's. Glassy ones have 0.15 to 0.4 of it, and some lie between.", "The hybrid's gaps of these glasses can miss those of real films by about 2 eV either way. Silica's is 9.9 eV against a measured 8.9 (Afanas'ev and Stesmans, 2000), and MgO's barriers on GaN are 2.3 eV for holes and 0.1 for electrons, against a measured 1.2 and 2.8 (Supardan and colleagues, 2019)."], "against_photoemission": "This very pair wasn't compared. In the check's Ta₂O₅ on GaN, the insulator's conduction edge over the channel's valence edge is 0.78 eV above one group's measured value, and the barrier for holes is 0.44 eV above one group's measured value. This design may miss by another amount.", "quench_ps": 14.1, "partly_crystallised": false, "strongest_bragg_peak_of_the_cations": 0.324, "barriers_ev": {"electrons": 1.421, "holes": 0.624}, "r2scan_gap_at_one_k_point_ev": 2.429, "largest_force_left_ev_angstrom": 0.09, "structure_from_learned_potential": {"lattice_angstrom": [[9.567, 5.524, 0.0], [-9.567, 5.524, 0.0], [0.0, 0.0, 47.018]], "sites_fractional": [["Ga", 0.0043, 0.5027, 0.5937], ["Ga", 0.1697, 0.8393, 0.5973], ["Ga", 0.0051, 0.0022, 0.5984], ["Ga", 0.1662, 0.3321, 0.5954], ["Ga", 0.3335, 0.6696, 0.5951], ["Ga", 0.3401, 0.1705, 0.5972], ["Ga", 0.4998, 0.5021, 0.5966], ["Ga", 0.6668, 0.8391, 0.5973], ["Ga", 0.5028, 0.0043, 0.5977], ["Ga", 0.6673, 0.3336, 0.595], ["Ga", 0.8344, 0.6695, 0.5959], ["Ga", 0.8379, 0.1691, 0.5971], ["N", 0.1681, 0.673, 0.5827], ["N", 0.3375, 0.0033, 0.583], ["N", 0.1712, 0.1674, 0.5836], ["N", 0.3319, 0.5, 0.5822], ["N", 0.4998, 0.8371, 0.583], ["N", 0.5035, 0.3382, 0.5827], ["N", 0.667, 0.6711, 0.5842], ["N", 0.8387, 0.0021, 0.5837], ["N", 0.6715, 0.1686, 0.583], ["N", 0.834, 0.5018, 0.5823], ["N", 0.0009, 0.8361, 0.5836], ["N", 0.0017, 0.3338, 0.5823], ["Ga", 0.1673, 0.6684, 0.5412], ["Ga", 0.3343, 0.0004, 0.5418], ["Ga", 0.1673, 0.1662, 0.5419], ["Ga", 0.3331, 0.4997, 0.5412], ["Ga", 0.5002, 0.8344, 0.5416], ["Ga", 0.5, 0.3338, 0.5414], ["Ga", 0.6665, 0.6674, 0.542], ["Ga", 0.8345, 0.0001, 0.5421], ["Ga", 0.6673, 0.1664, 0.5416], ["Ga", 0.8329, 0.5001, 0.541], ["Ga", 0.0005, 0.8342, 0.5419], ["Ga", 0.9999, 0.3326, 0.541], ["N", 0.0, 0.5, 0.5279], ["N", 0.1667, 0.8333, 0.5279], ["N", 0.0, 0.0, 0.5279], ["N", 0.1667, 0.3333, 0.5279], ["N", 0.3333, 0.6667, 0.5279], ["N", 0.3333, 0.1667, 0.5279], ["N", 0.5, 0.5, 0.5279], ["N", 0.6667, 0.8333, 0.5279], ["N", 0.5, 0.0, 0.5279], ["N", 0.6667, 0.3333, 0.5279], ["N", 0.8333, 0.6667, 0.5279], ["N", 0.8333, 0.1667, 0.5279], ["Ga", 0.0, 0.5, 0.4863], ["Ga", 0.1667, 0.8333, 0.4863], ["Ga", 0.0, 0.0, 0.4863], ["Ga", 0.1667, 0.3333, 0.4863], ["Ga", 0.3333, 0.6667, 0.4863], ["Ga", 0.3333, 0.1667, 0.4863], ["Ga", 0.5, 0.5, 0.4863], ["Ga", 0.6667, 0.8333, 0.4863], ["Ga", 0.5, 0.0, 0.4863], ["Ga", 0.6667, 0.3333, 0.4863], ["Ga", 0.8333, 0.6667, 0.4863], ["Ga", 0.8333, 0.1667, 0.4863], ["N", 0.1667, 0.6667, 0.4727], ["N", 0.3333, 1.0, 0.4727], ["N", 0.1667, 0.1667, 0.4727], ["N", 0.3333, 0.5, 0.4727], ["N", 0.5, 0.8333, 0.4727], ["N", 0.5, 0.3333, 0.4727], ["N", 0.6667, 0.6667, 0.4727], ["N", 0.8333, 1.0, 0.4727], ["N", 0.6667, 0.1667, 0.4727], ["N", 0.8333, 0.5, 0.4727], ["N", 0.0, 0.8333, 0.4727], ["N", 1.0, 0.3333, 0.4727], ["Ga", 0.1667, 0.6667, 0.431], ["Ga", 0.3333, 1.0, 0.431], ["Ga", 0.1667, 0.1667, 0.431], ["Ga", 0.3333, 0.5, 0.431], ["Ga", 0.5, 0.8333, 0.431], ["Ga", 0.5, 0.3333, 0.431], ["Ga", 0.6667, 0.6667, 0.431], ["Ga", 0.8333, 1.0, 0.431], ["Ga", 0.6667, 0.1667, 0.431], ["Ga", 0.8333, 0.5, 0.431], ["Ga", 0.0, 0.8333, 0.431], ["Ga", 1.0, 0.3333, 0.431], ["N", 0.0, 0.5, 0.4174], ["N", 0.1667, 0.8333, 0.4174], ["N", 0.0, 0.0, 0.4174], ["N", 0.1667, 0.3333, 0.4174], ["N", 0.3333, 0.6667, 0.4174], ["N", 0.3333, 0.1667, 0.4174], ["N", 0.5, 0.5, 0.4174], ["N", 0.6667, 0.8333, 0.4174], ["N", 0.5, 0.0, 0.4174], ["N", 0.6667, 0.3333, 0.4174], ["N", 0.8333, 0.6667, 0.4174], ["N", 0.8333, 0.1667, 0.4174], ["Ga", 0.0, 0.5, 0.3758], ["Ga", 0.1667, 0.8333, 0.3758], ["Ga", 0.0, 0.0, 0.3758], ["Ga", 0.1667, 0.3333, 0.3758], ["Ga", 0.3333, 0.6667, 0.3758], ["Ga", 0.3333, 0.1667, 0.3758], ["Ga", 0.5, 0.5, 0.3758], ["Ga", 0.6667, 0.8333, 0.3758], ["Ga", 0.5, 0.0, 0.3758], ["Ga", 0.6667, 0.3333, 0.3758], ["Ga", 0.8333, 0.6667, 0.3758], ["Ga", 0.8333, 0.1667, 0.3758], ["N", 0.1667, 0.6667, 0.3622], ["N", 0.3333, 1.0, 0.3622], ["N", 0.1667, 0.1667, 0.3622], ["N", 0.3333, 0.5, 0.3622], ["N", 0.5, 0.8333, 0.3622], ["N", 0.5, 0.3333, 0.3622], ["N", 0.6667, 0.6667, 0.3622], ["N", 0.8333, 1.0, 0.3622], ["N", 0.6667, 0.1667, 0.3622], ["N", 0.8333, 0.5, 0.3622], ["N", 0.0, 0.8333, 0.3622], ["N", 1.0, 0.3333, 0.3622], ["H", 0.3333, 1.0, 0.3405], ["H", 0.1667, 0.1667, 0.3405], ["H", 0.3333, 0.5, 0.3405], ["H", 0.5, 0.8333, 0.3405], ["H", 0.6667, 0.6667, 0.3405], ["H", 0.6667, 0.1667, 0.3405], ["H", 0.8333, 0.5, 0.3405], ["H", 0.0, 0.8333, 0.3405], ["H", 1.0, 0.3333, 0.3405], ["Ga", 0.997, 0.5057, 0.9998], ["Ga", 0.1704, 0.8381, 0.003], ["Ga", 0.9994, 0.0032, 0.0074], ["Ga", 0.163, 0.3394, 0.0011], ["Ga", 0.3243, 0.6621, 0.0007], ["Ga", 0.3264, 0.169, 0.9996], ["Ga", 0.4972, 0.4971, 0.9968], ["Ga", 0.6625, 0.84, 0.9971], ["Ga", 0.4955, 0.9989, 0.9997], ["Ga", 0.6644, 0.3331, 0.9994], ["Ga", 0.8323, 0.6712, 0.0001], ["Ga", 0.8332, 0.1747, 0.0021], ["N", 0.1622, 0.6689, 0.0154], ["N", 0.3344, 0.0078, 0.0142], ["N", 0.1638, 0.1714, 0.015], ["N", 0.3356, 0.4995, 0.0136], ["N", 0.4938, 0.8308, 0.0129], ["N", 0.4966, 0.3323, 0.0128], ["N", 0.6628, 0.671, 0.0109], ["N", 0.8314, 0.0036, 0.0133], ["N", 0.6597, 0.1648, 0.0141], ["N", 0.8283, 0.5023, 0.0136], ["N", 0.0002, 0.8369, 0.0151], ["N", 0.0008, 0.3424, 0.0151], ["Ga", 0.166, 0.666, 0.0559], ["Ga", 0.3345, 0.0018, 0.0554], ["Ga", 0.1683, 0.1688, 0.0564], ["Ga", 0.3347, 0.5001, 0.0549], ["Ga", 0.4989, 0.8328, 0.0546], ["Ga", 0.4999, 0.3336, 0.0545], ["Ga", 0.6651, 0.6668, 0.0538], ["Ga", 0.8311, 0.0, 0.0558], ["Ga", 0.6648, 0.1666, 0.0553], ["Ga", 0.8329, 0.4998, 0.055], ["Ga", 0.0, 0.8322, 0.0565], ["Ga", 0.0009, 0.3354, 0.0558], ["N", 0.0, 0.5, 0.0689], ["N", 0.1667, 0.8333, 0.0689], ["N", 0.0, 0.0, 0.0689], ["N", 0.1667, 0.3333, 0.0689], ["N", 0.3333, 0.6667, 0.0689], ["N", 0.3333, 0.1667, 0.0689], ["N", 0.5, 0.5, 0.0689], ["N", 0.6667, 0.8333, 0.0689], ["N", 0.5, 0.0, 0.0689], ["N", 0.6667, 0.3333, 0.0689], ["N", 0.8333, 0.6667, 0.0689], ["N", 0.8333, 0.1667, 0.0689], ["Ga", 0.0, 0.5, 0.1105], ["Ga", 0.1667, 0.8333, 0.1105], ["Ga", 0.0, 0.0, 0.1105], ["Ga", 0.1667, 0.3333, 0.1105], ["Ga", 0.3333, 0.6667, 0.1105], ["Ga", 0.3333, 0.1667, 0.1105], ["Ga", 0.5, 0.5, 0.1105], ["Ga", 0.6667, 0.8333, 0.1105], ["Ga", 0.5, 0.0, 0.1105], ["Ga", 0.6667, 0.3333, 0.1105], ["Ga", 0.8333, 0.6667, 0.1105], ["Ga", 0.8333, 0.1667, 0.1105], ["N", 0.1667, 0.6667, 0.1241], ["N", 0.3333, 1.0, 0.1241], ["N", 0.1667, 0.1667, 0.1241], ["N", 0.3333, 0.5, 0.1241], ["N", 0.5, 0.8333, 0.1241], ["N", 0.5, 0.3333, 0.1241], ["N", 0.6667, 0.6667, 0.1241], ["N", 0.8333, 1.0, 0.1241], ["N", 0.6667, 0.1667, 0.1241], ["N", 0.8333, 0.5, 0.1241], ["N", 0.0, 0.8333, 0.1241], ["N", 1.0, 0.3333, 0.1241], ["Ga", 0.1667, 0.6667, 0.1657], ["Ga", 0.3333, 1.0, 0.1657], ["Ga", 0.1667, 0.1667, 0.1657], ["Ga", 0.3333, 0.5, 0.1657], ["Ga", 0.5, 0.8333, 0.1657], ["Ga", 0.5, 0.3333, 0.1657], ["Ga", 0.6667, 0.6667, 0.1657], ["Ga", 0.8333, 1.0, 0.1657], ["Ga", 0.6667, 0.1667, 0.1657], ["Ga", 0.8333, 0.5, 0.1657], ["Ga", 0.0, 0.8333, 0.1657], ["Ga", 1.0, 0.3333, 0.1657], ["N", 0.0, 0.5, 0.1793], ["N", 0.1667, 0.8333, 0.1793], ["N", 0.0, 0.0, 0.1793], ["N", 0.1667, 0.3333, 0.1793], ["N", 0.3333, 0.6667, 0.1793], ["N", 0.3333, 0.1667, 0.1793], ["N", 0.5, 0.5, 0.1793], ["N", 0.6667, 0.8333, 0.1793], ["N", 0.5, 0.0, 0.1793], ["N", 0.6667, 0.3333, 0.1793], ["N", 0.8333, 0.6667, 0.1793], ["N", 0.8333, 0.1667, 0.1793], ["Ga", 0.0, 0.5, 0.221], ["Ga", 0.1667, 0.8333, 0.221], ["Ga", 0.0, 0.0, 0.221], ["Ga", 0.1667, 0.3333, 0.221], ["Ga", 0.3333, 0.6667, 0.221], ["Ga", 0.3333, 0.1667, 0.221], ["Ga", 0.5, 0.5, 0.221], ["Ga", 0.6667, 0.8333, 0.221], ["Ga", 0.5, 0.0, 0.221], ["Ga", 0.6667, 0.3333, 0.221], ["Ga", 0.8333, 0.6667, 0.221], ["Ga", 0.8333, 0.1667, 0.221], ["N", 0.1667, 0.6667, 0.2346], ["N", 0.3333, 1.0, 0.2346], ["N", 0.1667, 0.1667, 0.2346], ["N", 0.3333, 0.5, 0.2346], ["N", 0.5, 0.8333, 0.2346], ["N", 0.5, 0.3333, 0.2346], ["N", 0.6667, 0.6667, 0.2346], ["N", 0.8333, 1.0, 0.2346], ["N", 0.6667, 0.1667, 0.2346], ["N", 0.8333, 0.5, 0.2346], ["N", 0.0, 0.8333, 0.2346], ["N", 1.0, 0.3333, 0.2346], ["H", 0.3333, 1.0, 0.2563], ["H", 0.1667, 0.1667, 0.2563], ["H", 0.3333, 0.5, 0.2563], ["H", 0.5, 0.8333, 0.2563], ["H", 0.6667, 0.6667, 0.2563], ["H", 0.6667, 0.1667, 0.2563], ["H", 0.8333, 0.5, 0.2563], ["H", 0.0, 0.8333, 0.2563], ["H", 1.0, 0.3333, 0.2563], ["O", 0.1326, 0.3089, 0.9627], ["Ta", 0.795, 0.291, 0.9328], ["O", 0.4534, 0.176, 0.9265], ["O", 0.4661, 0.4964, 0.6351], ["Ti", 0.444, 0.5582, 0.9095], ["O", 0.9907, 0.5408, 0.9607], ["O", 0.391, 0.9184, 0.9111], ["Ta", 0.0449, 0.4875, 0.7753], ["O", 0.8578, 0.1643, 0.6366], ["O", 0.0675, 0.2911, 0.6926], ["O", 0.48, 0.1477, 0.7908], ["O", 0.8084, 0.6255, 0.723], ["Ta", 0.1624, 0.2307, 0.7199], ["O", 0.6696, 0.906, 0.9609], ["O", 0.4932, 0.6256, 0.874], ["O", 0.2308, 0.5147, 0.7834], ["O", 0.8994, 0.4435, 0.8003], ["Ta", 0.1267, 0.0777, 0.8208], ["O", 0.0118, 0.1035, 0.7408], ["O", 0.3793, 0.1805, 0.6353], ["O", 0.3937, 0.3493, 0.9091], ["O", 0.9714, 0.3706, 0.9179], ["Ta", 0.9326, 0.1065, 0.7776], ["Ti", 0.8284, 0.5086, 0.8292], ["O", 0.1377, 0.9118, 0.9188], ["O", 0.3146, 0.6421, 0.6337], ["O", 0.2444, 0.7414, 0.8681], ["Ta", 0.6226, 0.8693, 0.8123], ["O", 0.1579, 0.1341, 0.6837], ["O", 0.5934, 0.3516, 0.7493], ["O", 0.6666, 0.0639, 0.8197], ["Ta", 0.6957, 0.7017, 0.8733], ["O", 0.3951, 0.7084, 0.7388], ["O", 0.0504, 0.8264, 0.8661], ["O", 0.7477, 0.9714, 0.7793], ["Ti", 0.3185, 0.4985, 0.649], ["O", 0.6965, 0.108, 0.9202], ["O", 0.1165, 0.0836, 0.8602], ["O", 0.6294, 0.5748, 0.9099], ["O", 0.3428, 0.5553, 0.6863], ["Ta", 0.046, 0.7985, 0.7887], ["O", 0.156, 0.3277, 0.6362], ["O", 0.8787, 0.7161, 0.9627], ["O", 0.1959, 0.7193, 0.7009], ["O", 0.4545, 0.0577, 0.8543], ["O", 0.2472, 0.4474, 0.9172], ["Ta", 0.4264, 0.8852, 0.8683], ["Ta", 0.02, 0.7151, 0.9408], ["O", 0.0496, 0.8382, 0.6885], ["Ta", 0.8454, 0.499, 0.6504], ["O", 0.468, 0.9783, 0.9603], ["Ta", 0.5685, 0.3823, 0.9281], ["Ti", 0.0601, 0.6783, 0.879], ["O", 0.9022, 0.5291, 0.6874], ["O", 0.9592, 0.5365, 0.855], ["O", 0.4752, 0.7128, 0.9286], ["O", 0.2553, 0.5993, 0.9656], ["Ti", 0.1401, 0.5138, 0.9364], ["O", 0.1764, 0.8741, 0.6355], ["Ta", 0.0071, 0.1626, 0.6615], ["Ta", 0.508, 0.1839, 0.6635], ["O", 0.6586, 0.8793, 0.6347], ["Ti", 0.1698, 0.9745, 0.6643], ["O", 0.8389, 0.0352, 0.6809], ["Ta", 0.3969, 0.5615, 0.7639], ["Ta", 0.362, 0.7189, 0.7015], ["O", 0.4837, 0.4515, 0.9585], ["Ta", 0.5604, 0.9154, 0.9304], ["O", 0.8379, 0.2409, 0.9673], ["O", 0.0007, 0.9668, 0.7883], ["O", 0.6723, 0.3504, 0.96], ["O", 0.9212, 0.6536, 0.9073], ["O", 0.6563, 0.1615, 0.68], ["O", 0.9897, 0.4938, 0.6328], ["O", 0.8476, 0.8598, 0.8913], ["O", 0.0133, 0.5445, 0.7402], ["O", 0.3506, 0.0458, 0.6821], ["O", 0.0542, 0.8087, 0.7476], ["Ta", 0.4183, 0.2587, 0.7724], ["O", 0.1731, 0.9319, 0.8152], ["O", 0.741, 0.5918, 0.8537], ["O", 0.522, 0.8721, 0.6861], ["O", 0.6703, 0.3359, 0.8327], ["O", 0.0366, 0.0279, 0.6382], ["O", 0.2869, 0.2162, 0.8044], ["O", 0.8792, 0.6704, 0.8049], ["O", 0.5369, 0.0448, 0.6363], ["Ti", 0.0392, 0.9538, 0.8895], ["O", 0.7103, 0.375, 0.9078], ["O", 0.6774, 0.3405, 0.6356], ["O", 0.2537, 0.4031, 0.7372], ["O", 0.8373, 0.6485, 0.6352], ["O", 0.2987, 0.1874, 0.7412], ["O", 0.2677, 0.1475, 0.9612], ["O", 0.0108, 0.1643, 0.8142], ["O", 0.4554, 0.4419, 0.7807], ["O", 0.1254, 0.6847, 0.7887], ["O", 0.5801, 0.8939, 0.8882], ["Ta", 0.6713, 0.009, 0.6621], ["O", 0.7113, 0.8178, 0.8387], ["Ti", 0.5719, 0.1552, 0.8244], ["Ti", 0.3262, 0.001, 0.9366], ["Ta", 0.0098, 0.6913, 0.7153], ["O", 0.5248, 0.5555, 0.7296], ["O", 0.5248, 0.7148, 0.7871], ["O", 0.1878, 0.8501, 0.9642], ["O", 0.0905, 0.1224, 0.9148], ["Ta", 0.2263, 0.2621, 0.9349], ["O", 0.1452, 0.6577, 0.917], ["Ta", 0.6281, 0.4757, 0.72], ["O", 0.4582, 0.8215, 0.8327], ["O", 0.9621, 0.2851, 0.7682], ["O", 0.5671, 0.3615, 0.6864]]}, "structure_after_r2scan": {"lattice_angstrom": [[9.567, 5.524, 0.0], [-9.567, 5.524, 0.0], [0.0, 0.0, 47.018]], "sites_fractional": [["Ga", 0.9983, 0.4993, 0.597], ["Ga", 0.1691, 0.8357, 0.5976], ["Ga", 0.0041, 0.9989, 0.5983], ["Ga", 0.1645, 0.3291, 0.5953], ["Ga", 0.332, 0.6663, 0.5957], ["Ga", 0.3391, 0.1669, 0.5977], ["Ga", 0.4994, 0.4986, 0.5958], ["Ga", 0.6664, 0.8358, 0.5965], ["Ga", 0.5024, 0.0011, 0.5973], ["Ga", 0.6665, 0.3301, 0.5933], ["Ga", 0.831, 0.6651, 0.5961], ["Ga", 0.8375, 0.1658, 0.5973], ["N", 0.1642, 0.6666, 0.5838], ["N", 0.3364, 0.0001, 0.5831], ["N", 0.1705, 0.1648, 0.5836], ["N", 0.3308, 0.4975, 0.5823], ["N", 0.4981, 0.8333, 0.583], ["N", 0.5008, 0.3336, 0.5822], ["N", 0.6657, 0.6681, 0.5835], ["N", 0.8387, 0.0001, 0.5834], ["N", 0.6714, 0.1645, 0.5826], ["N", 0.8333, 0.5002, 0.5821], ["N", 0.9993, 0.8318, 0.584], ["N", 0.0003, 0.3341, 0.5833], ["Ga", 0.1661, 0.6669, 0.542], ["Ga", 0.3341, 0.0001, 0.5419], ["Ga", 0.1674, 0.166, 0.5419], ["Ga", 0.3328, 0.4996, 0.5412], ["Ga", 0.4997, 0.8338, 0.5416], ["Ga", 0.4992, 0.333, 0.5412], ["Ga", 0.6666, 0.6671, 0.5417], ["Ga", 0.8347, 0.0002, 0.542], ["Ga", 0.6674, 0.1655, 0.5413], ["Ga", 0.8339, 0.5005, 0.5411], ["Ga", 0.0001, 0.8336, 0.5421], ["Ga", 0.9996, 0.3335, 0.5416], ["N", 0.0, 0.5, 0.5279], ["N", 0.1667, 0.8333, 0.5279], ["N", 0.0, 0.0, 0.5279], ["N", 0.1667, 0.3333, 0.5279], ["N", 0.3333, 0.6667, 0.5279], ["N", 0.3333, 0.1667, 0.5279], ["N", 0.5, 0.5, 0.5279], ["N", 0.6667, 0.8333, 0.5279], ["N", 0.5, 0.0, 0.5279], ["N", 0.6667, 0.3333, 0.5279], ["N", 0.8333, 0.6667, 0.5279], ["N", 0.8333, 0.1667, 0.5279], ["Ga", 0.0, 0.5, 0.4863], ["Ga", 0.1667, 0.8333, 0.4863], ["Ga", 0.0, 0.0, 0.4863], ["Ga", 0.1667, 0.3333, 0.4863], ["Ga", 0.3333, 0.6667, 0.4863], ["Ga", 0.3333, 0.1667, 0.4863], ["Ga", 0.5, 0.5, 0.4863], ["Ga", 0.6667, 0.8333, 0.4863], ["Ga", 0.5, 0.0, 0.4863], ["Ga", 0.6667, 0.3333, 0.4863], ["Ga", 0.8333, 0.6667, 0.4863], ["Ga", 0.8333, 0.1667, 0.4863], ["N", 0.1667, 0.6667, 0.4727], ["N", 0.3333, 1.0, 0.4727], ["N", 0.1667, 0.1667, 0.4727], ["N", 0.3333, 0.5, 0.4727], ["N", 0.5, 0.8333, 0.4727], ["N", 0.5, 0.3333, 0.4727], ["N", 0.6667, 0.6667, 0.4727], ["N", 0.8333, 1.0, 0.4727], ["N", 0.6667, 0.1667, 0.4727], ["N", 0.8333, 0.5, 0.4727], ["N", 0.0, 0.8333, 0.4727], ["N", 1.0, 0.3333, 0.4727], ["Ga", 0.1667, 0.6667, 0.431], ["Ga", 0.3333, 1.0, 0.431], ["Ga", 0.1667, 0.1667, 0.431], ["Ga", 0.3333, 0.5, 0.431], ["Ga", 0.5, 0.8333, 0.431], ["Ga", 0.5, 0.3333, 0.431], ["Ga", 0.6667, 0.6667, 0.431], ["Ga", 0.8333, 1.0, 0.431], ["Ga", 0.6667, 0.1667, 0.431], ["Ga", 0.8333, 0.5, 0.431], ["Ga", 0.0, 0.8333, 0.431], ["Ga", 1.0, 0.3333, 0.431], ["N", 0.0, 0.5, 0.4174], ["N", 0.1667, 0.8333, 0.4174], ["N", 0.0, 0.0, 0.4174], ["N", 0.1667, 0.3333, 0.4174], ["N", 0.3333, 0.6667, 0.4174], ["N", 0.3333, 0.1667, 0.4174], ["N", 0.5, 0.5, 0.4174], ["N", 0.6667, 0.8333, 0.4174], ["N", 0.5, 0.0, 0.4174], ["N", 0.6667, 0.3333, 0.4174], ["N", 0.8333, 0.6667, 0.4174], ["N", 0.8333, 0.1667, 0.4174], ["Ga", 0.0, 0.5, 0.3758], ["Ga", 0.1667, 0.8333, 0.3758], ["Ga", 0.0, 0.0, 0.3758], ["Ga", 0.1667, 0.3333, 0.3758], ["Ga", 0.3333, 0.6667, 0.3758], ["Ga", 0.3333, 0.1667, 0.3758], ["Ga", 0.5, 0.5, 0.3758], ["Ga", 0.6667, 0.8333, 0.3758], ["Ga", 0.5, 0.0, 0.3758], ["Ga", 0.6667, 0.3333, 0.3758], ["Ga", 0.8333, 0.6667, 0.3758], ["Ga", 0.8333, 0.1667, 0.3758], ["N", 0.1667, 0.6667, 0.3622], ["N", 0.3333, 1.0, 0.3622], ["N", 0.1667, 0.1667, 0.3622], ["N", 0.3333, 0.5, 0.3622], ["N", 0.5, 0.8333, 0.3622], ["N", 0.5, 0.3333, 0.3622], ["N", 0.6667, 0.6667, 0.3622], ["N", 0.8333, 1.0, 0.3622], ["N", 0.6667, 0.1667, 0.3622], ["N", 0.8333, 0.5, 0.3622], ["N", 0.0, 0.8333, 0.3622], ["N", 1.0, 0.3333, 0.3622], ["H", 0.3333, 1.0, 0.3405], ["H", 0.1667, 0.1667, 0.3405], ["H", 0.3333, 0.5, 0.3405], ["H", 0.5, 0.8333, 0.3405], ["H", 0.6667, 0.6667, 0.3405], ["H", 0.6667, 0.1667, 0.3405], ["H", 0.8333, 0.5, 0.3405], ["H", 0.0, 0.8333, 0.3405], ["H", 1.0, 0.3333, 0.3405], ["Ga", 0.9985, 0.5039, 0.0002], ["Ga", 0.172, 0.8356, 0.0021], ["Ga", 0.0001, 0.0012, 0.0068], ["Ga", 0.1638, 0.3361, 0.0002], ["Ga", 0.3267, 0.6597, 0.0002], ["Ga", 0.3271, 0.168, 0.9992], ["Ga", 0.5024, 0.4957, 0.9973], ["Ga", 0.6641, 0.8368, 0.9969], ["Ga", 0.4975, 0.9953, 0.9987], ["Ga", 0.6655, 0.3302, 0.9995], ["Ga", 0.8345, 0.6687, 0.9996], ["Ga", 0.8342, 0.1718, 0.002], ["N", 0.1649, 0.6671, 0.0151], ["N", 0.3364, 0.006, 0.0133], ["N", 0.1643, 0.1697, 0.0148], ["N", 0.3372, 0.4963, 0.0132], ["N", 0.4958, 0.8287, 0.0128], ["N", 0.498, 0.3292, 0.0131], ["N", 0.6665, 0.6699, 0.0112], ["N", 0.8317, 0.0005, 0.0133], ["N", 0.661, 0.162, 0.0139], ["N", 0.8296, 0.5, 0.0136], ["N", 0.0025, 0.8354, 0.0145], ["N", 0.0019, 0.3401, 0.0147], ["Ga", 0.1665, 0.666, 0.0557], ["Ga", 0.335, 0.0018, 0.0548], ["Ga", 0.1683, 0.1689, 0.0561], ["Ga", 0.3347, 0.4996, 0.0546], ["Ga", 0.4991, 0.8326, 0.0544], ["Ga", 0.5, 0.3331, 0.0545], ["Ga", 0.6658, 0.6669, 0.0538], ["Ga", 0.8311, 0.9996, 0.0556], ["Ga", 0.6646, 0.166, 0.0551], ["Ga", 0.8329, 0.4996, 0.0549], ["Ga", 0.0003, 0.832, 0.0561], ["Ga", 0.0011, 0.3352, 0.0555], ["N", 0.0, 0.5, 0.0689], ["N", 0.1667, 0.8333, 0.0689], ["N", 0.0, 0.0, 0.0689], ["N", 0.1667, 0.3333, 0.0689], ["N", 0.3333, 0.6667, 0.0689], ["N", 0.3333, 0.1667, 0.0689], ["N", 0.5, 0.5, 0.0689], ["N", 0.6667, 0.8333, 0.0689], ["N", 0.5, 0.0, 0.0689], ["N", 0.6667, 0.3333, 0.0689], ["N", 0.8333, 0.6667, 0.0689], ["N", 0.8333, 0.1667, 0.0689], ["Ga", 0.0, 0.5, 0.1105], ["Ga", 0.1667, 0.8333, 0.1105], ["Ga", 0.0, 0.0, 0.1105], ["Ga", 0.1667, 0.3333, 0.1105], ["Ga", 0.3333, 0.6667, 0.1105], ["Ga", 0.3333, 0.1667, 0.1105], ["Ga", 0.5, 0.5, 0.1105], ["Ga", 0.6667, 0.8333, 0.1105], ["Ga", 0.5, 0.0, 0.1105], ["Ga", 0.6667, 0.3333, 0.1105], ["Ga", 0.8333, 0.6667, 0.1105], ["Ga", 0.8333, 0.1667, 0.1105], ["N", 0.1667, 0.6667, 0.1241], ["N", 0.3333, 1.0, 0.1241], ["N", 0.1667, 0.1667, 0.1241], ["N", 0.3333, 0.5, 0.1241], ["N", 0.5, 0.8333, 0.1241], ["N", 0.5, 0.3333, 0.1241], ["N", 0.6667, 0.6667, 0.1241], ["N", 0.8333, 1.0, 0.1241], ["N", 0.6667, 0.1667, 0.1241], ["N", 0.8333, 0.5, 0.1241], ["N", 0.0, 0.8333, 0.1241], ["N", 1.0, 0.3333, 0.1241], ["Ga", 0.1667, 0.6667, 0.1657], ["Ga", 0.3333, 1.0, 0.1657], ["Ga", 0.1667, 0.1667, 0.1657], ["Ga", 0.3333, 0.5, 0.1657], ["Ga", 0.5, 0.8333, 0.1657], ["Ga", 0.5, 0.3333, 0.1657], ["Ga", 0.6667, 0.6667, 0.1657], ["Ga", 0.8333, 1.0, 0.1657], ["Ga", 0.6667, 0.1667, 0.1657], ["Ga", 0.8333, 0.5, 0.1657], ["Ga", 0.0, 0.8333, 0.1657], ["Ga", 1.0, 0.3333, 0.1657], ["N", 0.0, 0.5, 0.1793], ["N", 0.1667, 0.8333, 0.1793], ["N", 0.0, 0.0, 0.1793], ["N", 0.1667, 0.3333, 0.1793], ["N", 0.3333, 0.6667, 0.1793], ["N", 0.3333, 0.1667, 0.1793], ["N", 0.5, 0.5, 0.1793], ["N", 0.6667, 0.8333, 0.1793], ["N", 0.5, 0.0, 0.1793], ["N", 0.6667, 0.3333, 0.1793], ["N", 0.8333, 0.6667, 0.1793], ["N", 0.8333, 0.1667, 0.1793], ["Ga", 0.0, 0.5, 0.221], ["Ga", 0.1667, 0.8333, 0.221], ["Ga", 0.0, 0.0, 0.221], ["Ga", 0.1667, 0.3333, 0.221], ["Ga", 0.3333, 0.6667, 0.221], ["Ga", 0.3333, 0.1667, 0.221], ["Ga", 0.5, 0.5, 0.221], ["Ga", 0.6667, 0.8333, 0.221], ["Ga", 0.5, 0.0, 0.221], ["Ga", 0.6667, 0.3333, 0.221], ["Ga", 0.8333, 0.6667, 0.221], ["Ga", 0.8333, 0.1667, 0.221], ["N", 0.1667, 0.6667, 0.2346], ["N", 0.3333, 1.0, 0.2346], ["N", 0.1667, 0.1667, 0.2346], ["N", 0.3333, 0.5, 0.2346], ["N", 0.5, 0.8333, 0.2346], ["N", 0.5, 0.3333, 0.2346], ["N", 0.6667, 0.6667, 0.2346], ["N", 0.8333, 1.0, 0.2346], ["N", 0.6667, 0.1667, 0.2346], ["N", 0.8333, 0.5, 0.2346], ["N", 0.0, 0.8333, 0.2346], ["N", 1.0, 0.3333, 0.2346], ["H", 0.3333, 1.0, 0.2563], ["H", 0.1667, 0.1667, 0.2563], ["H", 0.3333, 0.5, 0.2563], ["H", 0.5, 0.8333, 0.2563], ["H", 0.6667, 0.6667, 0.2563], ["H", 0.6667, 0.1667, 0.2563], ["H", 0.8333, 0.5, 0.2563], ["H", 0.0, 0.8333, 0.2563], ["H", 1.0, 0.3333, 0.2563], ["O", 0.1344, 0.3127, 0.9615], ["Ta", 0.7952, 0.2733, 0.9322], ["O", 0.4525, 0.1607, 0.9284], ["O", 0.4671, 0.4863, 0.6342], ["Ti", 0.4442, 0.5424, 0.9058], ["O", 0.9975, 0.5311, 0.961], ["O", 0.3995, 0.9057, 0.9088], ["Ta", 0.0683, 0.4768, 0.7737], ["O", 0.862, 0.1569, 0.6366], ["O", 0.073, 0.273, 0.6936], ["O", 0.5075, 0.1263, 0.7852], ["O", 0.844, 0.6379, 0.7348], ["Ta", 0.1822, 0.2173, 0.7185], ["O", 0.6696, 0.885, 0.9594], ["O", 0.5003, 0.6078, 0.8705], ["O", 0.2563, 0.5017, 0.7804], ["O", 0.9247, 0.4309, 0.7992], ["Ta", 0.1658, 0.0727, 0.8198], ["O", 0.0375, 0.0868, 0.7404], ["O", 0.3725, 0.1635, 0.636], ["O", 0.3923, 0.3341, 0.9107], ["O", 0.973, 0.3621, 0.918], ["Ta", 0.9638, 0.0969, 0.7772], ["Ti", 0.844, 0.4908, 0.8277], ["O", 0.1427, 0.899, 0.9179], ["O", 0.3154, 0.6356, 0.6343], ["O", 0.2554, 0.7171, 0.867], ["Ta", 0.6397, 0.8517, 0.8103], ["O", 0.1736, 0.1311, 0.6814], ["O", 0.6222, 0.3436, 0.7452], ["O", 0.6837, 0.0471, 0.8185], ["Ta", 0.7038, 0.6781, 0.8716], ["O", 0.406, 0.6906, 0.7362], ["O", 0.0648, 0.8074, 0.8654], ["O", 0.7794, 0.9611, 0.78], ["Ti", 0.3209, 0.4895, 0.6483], ["O", 0.7, 0.0915, 0.9182], ["O", 0.143, 0.0696, 0.8592], ["O", 0.6287, 0.5559, 0.9077], ["O", 0.3489, 0.54, 0.6855], ["Ta", 0.0766, 0.788, 0.7895], ["O", 0.1552, 0.322, 0.6359], ["O", 0.8838, 0.7039, 0.9622], ["O", 0.1998, 0.7034, 0.6991], ["O", 0.4646, 0.037, 0.8511], ["O", 0.2459, 0.4347, 0.9149], ["Ta", 0.4366, 0.8647, 0.865], ["Ta", 0.0238, 0.702, 0.9401], ["O", 0.064, 0.8391, 0.6901], ["Ta", 0.808, 0.4851, 0.6534], ["O", 0.4721, 0.9612, 0.9593], ["Ta", 0.5691, 0.3689, 0.9293], ["Ti", 0.0709, 0.6581, 0.8786], ["O", 0.8686, 0.5397, 0.6913], ["O", 0.9661, 0.5136, 0.8551], ["O", 0.4788, 0.6961, 0.9252], ["O", 0.269, 0.6006, 0.9643], ["Ti", 0.1462, 0.5015, 0.9369], ["O", 0.1784, 0.861, 0.636], ["Ta", 0.0119, 0.1539, 0.6612], ["Ta", 0.5173, 0.1756, 0.6622], ["O", 0.6622, 0.8694, 0.6342], ["Ti", 0.1846, 0.9694, 0.6645], ["O", 0.8437, 0.022, 0.6804], ["Ta", 0.4211, 0.5482, 0.7606], ["Ta", 0.3674, 0.7059, 0.6994], ["O", 0.5127, 0.4544, 0.9598], ["Ta", 0.566, 0.8996, 0.9286], ["O", 0.8381, 0.214, 0.9656], ["O", 0.0343, 0.9579, 0.7886], ["O", 0.6774, 0.3334, 0.9602], ["O", 0.9284, 0.6397, 0.9063], ["O", 0.6665, 0.155, 0.6786], ["O", 0.9575, 0.4851, 0.6359], ["O", 0.8571, 0.8402, 0.8882], ["O", 0.0332, 0.5373, 0.7394], ["O", 0.3628, 0.0394, 0.6824], ["O", 0.1067, 0.8158, 0.7485], ["Ta", 0.4495, 0.2452, 0.7686], ["O", 0.2027, 0.9179, 0.816], ["O", 0.7485, 0.568, 0.8518], ["O", 0.5287, 0.8632, 0.6851], ["O", 0.6834, 0.3167, 0.8283], ["O", 0.0389, 0.0203, 0.6378], ["O", 0.3324, 0.2028, 0.8038], ["O", 0.9078, 0.6591, 0.8052], ["O", 0.5396, 0.036, 0.636], ["Ti", 0.0494, 0.9372, 0.8876], ["O", 0.7092, 0.3595, 0.9085], ["O", 0.6642, 0.325, 0.6327], ["O", 0.2828, 0.3923, 0.734], ["O", 0.8088, 0.632, 0.6354], ["O", 0.3208, 0.1728, 0.7392], ["O", 0.2651, 0.1529, 0.9615], ["O", 0.0577, 0.1661, 0.8121], ["O", 0.4773, 0.4262, 0.7769], ["O", 0.1525, 0.6709, 0.7887], ["O", 0.5886, 0.8788, 0.8863], ["Ta", 0.6782, 0.9985, 0.6619], ["O", 0.7214, 0.7954, 0.837], ["Ti", 0.5848, 0.1343, 0.8209], ["Ti", 0.3332, 0.9805, 0.9348], ["Ta", 0.0287, 0.6954, 0.7176], ["O", 0.5626, 0.5504, 0.7264], ["O", 0.5494, 0.7032, 0.7836], ["O", 0.1922, 0.8406, 0.9634], ["O", 0.0854, 0.1053, 0.9131], ["Ta", 0.2167, 0.2488, 0.9332], ["O", 0.152, 0.6464, 0.917], ["Ta", 0.681, 0.4858, 0.7188], ["O", 0.4711, 0.8023, 0.8298], ["O", 0.9898, 0.2733, 0.7667], ["O", 0.6109, 0.3697, 0.682]]}, "definitions": "The barrier for holes is the channel's valence edge less the insulator's, and that for electrons is the insulator's conduction edge less the channel's. By our own rule, the glass's valence edge passes over one filled level for every 20 anions, which in oxides usually puts it 0.2 to 0.7 eV under the highest, and with nitrogen can put it further. Its conduction edge passes over up to as many empty levels that are spread over fewer than ten atoms.", "run_times": ["r²SCAN and HSE06 on the channel's crystal (4 atoms): 11 s on 16 vCPUs (Intel Xeon).", "melt, quench and vibrations of the glass with PET-MAD, 6 runs (97 atoms): 1,392 to 2,177 s each on 4 vCPUs (AMD EPYC).", "r²SCAN relaxation of the glass in the DFT code, 6 runs (97 atoms): 193 to 1,051 s each on 16 vCPUs (AMD EPYC, Intel Xeon).", "levels of the glass in the DFT code, once with HSE06 and twice with dielectric-dependent PBE0, 6 runs (97 atoms): 262 to 552 s each on 16 vCPUs (AMD EPYC, Intel Xeon).", "melt and quench of the insulator on the channel with PET-MAD, 10 runs (281 atoms): 668 to 3,805 s each on 16 vCPUs (AMD EPYC, Intel Xeon).", "r²SCAN relaxation of the stack in the DFT code, 10 runs (371 atoms): 432 to 1,007 s each on 16 vCPUs (AMD EPYC, Intel Xeon)."]}